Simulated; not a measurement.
{"formula": "YTa2Ga4", "space_group": "I4/mmm", "property": "Bader charges", "method": {"name": "r²SCAN, with Bader's analysis of the density", "program": "our DFT code", "known_error": "In our tests on over 100 crystals, our DFT code's and VASP's mean charges of an element differed by 0.01 e in the median, and by about 0.3 e at most, in perchlorates, where our DFT code's match a calculation with all the electrons."}, "notes": ["A Bader charge is not an oxidation state: in a salt it's usually smaller, and in an alloy it also counts how the atoms share the space.", "Our own script averages the atoms' charges, and gives any maximum of the density on a bond between two like atoms of a non-metal or metalloid to those atoms.", "Electrons between the atoms, as in an electride, count as an atom's unless the density has a maximum there.", "The values leave out spin–orbit coupling."], "values": {"mean_charges_e": {"Y": 1.61, "Ta": 0.54, "Ga": -0.67}, "mean_basin_volumes_Å3": {"Y": 15.4, "Ta": 17.5, "Ga": 18.5}}, "structure": {"cell": {"a": 6.712, "c": 5.522}, "sites": [["Y", "2a", 0, 0, 0], ["Ta", "4d", 0, 0.5, 0.25], ["Ga", "8h", 0.3052, 0.3052, 0]], "relaxed_in": "r²SCAN", "starting_structure": "a calculated one, made by putting other elements into a structure from the Materials Project or the Crystallography Open Database and relaxing it with the learned potential PET-OMat"}, "ground_state": {"method": "r²SCAN", "program": "our DFT code", "energy_above_hull_meV_per_atom": 50, "magnetic_order": "none"}, "run_times": {"this_property": ["Our DFT code, r²SCAN single point with Bader charges (7 atoms, 9×9×9 k-mesh): 21 s on 4 vCPUs (AMD EPYC)."]}}